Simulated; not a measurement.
{"fragment": "CH2CHCHC", "formula": "C4H4", "face": "Al₃Sc(111)", "about": "Part of a network of reactions for the thermal atomic layer deposition of Al3Sc on itself. The slab was cut from the crystal at rev-vdW-DF2's lattice (a = 4.094 Å), and is 7.3 Å thick, with its lowest 50% of atoms held and Al and Sc outermost. In rev-vdW-DF2 it had the lowest surface energy of 9 endings of 5 low-index faces that aren't polar, each in its smallest cell, at chemical potentials midway between those of the film's equilibria with its two neighbouring solids. In rev-vdW-DF2's tests of this slab with Cl, CO and an adatom, a finer k-mesh than the energies' moved an energy of adsorption by up to 0.03 eV (2.3%), a wider cell (where the site was the same) by 0.04 eV (2.8%), and more held layers by 0.11 eV (7.6%), where the percentages are of those energies' mean size.", "method": "Plane-wave PAW DFT. rev-vdW-DF2 made the structures and vibrations, from starts that learned potentials proposed, and r²SCAN+rVV10, optB88-vdW and RPBE are single points on those structures. optB88-vdW is close kin to rev-vdW-DF2, so their agreement shows little, and RPBE has no dispersion, so it binds large fragments too weakly. A star marks what is adsorbed. Each fragment is alone in its cell on a clean face, where a film that grows is crowded and rough. Energies are electronic, with no zero-point energy unless they say so. The slab is Al48Sc16, with its lowest 32 atoms held, in a cell of 1.16 nm² by 25 Å, with a dipole correction. Its k-mesh is 2×2 shifted for structures and 3×3 shifted for energies, which are extrapolated from a Gaussian smearing of 0.2 eV. Each energy had a search for lower electronic states. rev-vdW-DF2's also tested for a magnet, and the other methods have spin only where it found one. Free molecules and solids were relaxed in rev-vdW-DF2 too, in cells and meshes of their own, and each method has one cutoff for them and the slab. Atoms count as bonded within 1.22 times the sum of their covalent radii plus 0.1 Å, and hollows of different stacking aren't told apart. Wavenumbers are with the slab held still, so by the reduced mass the stretch of a bond to one of its atoms is too low, by up to about half where that atom is much the lighter.", "search": "The learned potential PET-MAD relaxed 112 starts, which were made by docking it at random sites. It then tried 64 changes to the lowest. Another learned potential relaxed 144 more starts. DFT relaxed 5 of the proposed structures.", "known_errors": ["Against 9 binding energies of H, O and small molecules on Ru, Rh and Ir, derived from measurements, the mean absolute error was 0.33 eV (29% of the mean size) in rev-vdW-DF2, 0.49 (43%) in r²SCAN+rVV10, 0.33 (29%) in optB88-vdW and 0.29 (25%) in RPBE. In rev-vdW-DF2, all of them were too strong. RPBE's error is mostly that of NH₃ and two alkanes, which it binds too weakly or not at all. In rev-vdW-DF2, 7 differences between them of over 0.2 eV (0.61 on average) were 25% off, and 100% had the right sign. So rev-vdW-DF2 missed our pass mark (0.2 eV and 25%, with differences under 50% off and 85% right in sign). Trends between faces are barely tested. No measured case had a halogen, a precursor or a large ligand, or was on Mo or a compound.", "A random 75 early fragments were searched again, about three times as hard and from another seed. In rev-vdW-DF2 that found a state over 0.1 eV lower (3% of a mean formation energy) in 6 of them, by at most 0.8 eV. The larger ones among them had had about 50 to 65 starts on PET-MAD, where later ones have 112."], "first_starts_that_became_something_else_on_PET-MAD": {"cyclo[CCH2CHCH]*": 1, "cyclo[CCH(CH2)CH]*": 1, "CH2CH(C)CH*": 1}, "formation_energy_eV": {"reaction": "4 CH4(g) → CH2CHCHC* + 6 H2(g)", "rev-vdW-DF2": 4.16, "r²SCAN+rVV10": 4.7, "optB88-vdW": 4.06, "RPBE": 5.5, "range": "1.44 eV, 31% of their mean size (0.64 eV without RPBE)", "signs": "agree"}, "in_rev-vdW-DF2": {"bonded": "C to 2 Al and 1 Sc; C to 1 Sc (×2); C to 1 Al and 1 Sc", "bonds_to_the_slab_Å": {"C1–Al(s)": [1.98, 1.98], "C1–Sc(s)": [2.29], "C2–Sc(s)": [2.4], "C4–Sc(s)": [2.45], "C6–Al(s)": [2.18], "C6–Sc(s)": [2.68]}, "own_bonds_Å": {"C1–C2": 1.42, "C2–H3": 1.1, "C2–C4": 1.4, "C4–H5": 1.09, "C4–C6": 1.47, "C6–H7": 1.11, "C6–H8": 1.1}, "bader_charge_e": -2.39, "bader_charges_e": {"C1": -1.62, "C2": -0.1, "H3": 0.02, "C4": -0.15, "H5": 0.03, "C6": -0.6, "H7": 0.02, "H8": 0.01}, "work_function_eV": {"clean": 4.43, "with_it": 4.3}, "d_band_centre_of_the_bonded_atoms_when_clean_eV": 1.95, "largest_move_of_a_slab_atom_Å": 0.2, "wavenumbers_cm-1": "121 189 232 272 364 379 453 532 632 729 751 891 952 988 1095 1140 1213 1358 1387 1421 2882 2979 2986 3068", "poses_and_their_eV_above_it_on_the_structures_mesh": [["C to 2 Al and 1 Sc; C to 1 Sc (×2); C to 1 Al and 1 Sc", 0.0], ["C to 2 Al and 1 Sc; C to 1 Sc (×2); C to 1 Al and 1 Sc", 0.12], ["C to 2 Al and 1 Sc; C to 1 Al (×2); C to 1 Al and 1 Sc; H to 1 Sc", 0.42], ["C to 2 Al and 1 Sc; C to 1 Al; C to 1 Al and 1 Sc; H to 1 Sc", 0.42], ["C to 2 Al and 1 Sc; C to 1 Al and 1 Sc; H to 1 Sc", 0.52]], "structure_Å": "C1 0.00 0.00 1.21; C2 0.76 -0.74 2.15; H3 0.32 -1.63 2.63; C4 2.13 -0.53 2.36; H5 2.69 -1.24 2.96; C6 2.79 0.70 1.91; H7 2.22 1.60 2.21; H8 3.82 0.76 2.28; Sc(s) 1.74 -0.82 -0.04; Al(s) -1.32 -0.89 0.04; Al(s) 0.13 1.65 0.13; Al(s) 3.19 1.66 -0.01"}, "run_times": ["a search for a fragment's poses with the learned potential PET-MAD (72 atoms): 438 s on 16 vCPUs (AMD EPYC).", "relaxations with a learned potential, and not DFT (72 atoms): 25 s on one shared H100.", "rev-vdW-DF2 relaxation of a slab, 6 runs (64 to 72 atoms): 17 to 85 s each on 16 vCPUs (AMD EPYC).", "rev-vdW-DF2 single point on a slab, with a search for lower electronic states, 3 runs (64 to 72 atoms): 14 to 170 s each on 16 vCPUs (AMD EPYC).", "r²SCAN+rVV10 single point on a slab, with a search for lower electronic states, 2 runs (64 to 72 atoms): 59 to 106 s each on 16 vCPUs (AMD EPYC).", "optB88-vdW single point on a slab, with a search for lower electronic states, 2 runs (64 to 72 atoms): 23 to 44 s each on 16 vCPUs (AMD EPYC).", "RPBE single point on a slab, with a search for lower electronic states, 2 runs (64 to 72 atoms): 12 to 32 s each on 16 vCPUs (AMD EPYC).", "rev-vdW-DF2 force constants of an adsorbate by finite differences in the DFT code, 2 runs (72 atoms): 276 to 293 s each on 16 vCPUs (AMD EPYC)."]}